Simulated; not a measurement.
{"formula": "Sr3Fe2MoO9", "space_group": "P-3m1", "property": "orbital make-up of the electronic states", "method": {"name": "r²SCAN+U (U = 2.5 eV on Fe and 2.7 eV on Mo), with Löwdin's projections of the states", "program": "our DFT code", "known_error": "In our tests on eleven compounds of Cr to Ni, VASP's U, which acts on other orbitals than our DFT code's, gave the d states 1 to 9 points more of the valence edge, in one made the lowest empty state another band's, and moved the d states' centre up by up to 0.4 eV and the anion's p down by up to 0.6 in the five where those were compared, while another choice of orbitals often changes a share by 10 to 60% of itself."}, "notes": ["Our DFT code projects the states on free atoms' orbitals, made orthogonal by Löwdin's method, and our own script averages over energy, so counts and shares are approximate.", "A shell's centre is the mean energy of the middle 80% of its filled states, over all its element's atoms, and its marks are the means around their 10% and 90% points. Its count includes its share of the bonds, so a formally empty shell has one too.", "What a shell has below the lowest energy that is counted, as in the 2s bands of N, O and F, is left out, so its count can be short.", "Energies are from the valence-band top, and states are counted down to −12 eV. A shell may have gaps between its marks, so its centre is a mean and needn't be a level. Weight in a distant band can pull a mark far out, and the centre too.", "The U lowers the filled states of the shell that it acts on and raises the empty ones, so these figures depend on its size.", "The shares of the highest filled and the lowest empty state are means over any states that are degenerate with them. Those within 0.3 eV can differ, since a flatter band nearby can outweigh that state.", "The rest of the states lies in shells that aren't named, such as most elements' outer s, or in no orbital, as between the atoms. Most metals' empty p shells aren't projected on, so their neighbours' counts and shares take in part of that weight.", "The empty d shell of Sr is projected on for the shares, and not for the counts.", "The d shell of Sr is wide enough to take in part of the neighbours' states, so its weight in the filled states can be too high.", "The remaining notes are on the crystal's structure and ground state.", "In our tests on oxides, the gap in r²SCAN with a U missed measured ones by 0.5 eV on average, and was about as often too wide as too narrow.", "r²SCAN+U can choose the wrong magnetic order, or give one to a crystal that really has none."], "values": {"filled_shells": {"Fe 3d": {"electrons_per_atom": 5.7, "centre_eV": -5.09, "lower_mark_eV": -6.5, "upper_mark_eV": -1.0}, "Mo 4d": {"electrons_per_atom": 3.3, "centre_eV": -4.79, "lower_mark_eV": -6.2, "upper_mark_eV": -3.3}, "O 2p": {"electrons_per_atom": 5.1, "centre_eV": -2.44, "lower_mark_eV": -5.3, "upper_mark_eV": -0.6}}, "shares_within_0.3_eV_of_the_valence_band_top_percent": {"O 2p": 77, "Fe 3d": 18, "Sr 4d": 1, "Mo 4d": 1, "the rest": 3}, "shares_within_0.3_eV_of_the_conduction_band_bottom_percent": {"Mo 4d": 53, "O 2p": 25, "Fe 3d": 13, "Sr 4d": 4, "the rest": 5}, "shares_of_the_highest_filled_state_percent": {"O 2p": 78, "Fe 3d": 19, "Sr 4d": 1, "the rest": 3}, "shares_of_the_lowest_empty_state_percent": {"Mo 4d": 51, "O 2p": 23, "Fe 3d": 16, "Sr 4d": 3, "the rest": 8}}, "structure": {"cell": {"a": 5.572, "c": 6.854}, "sites": [["Sr", "1a", 0, 0, 0], ["Sr", "2d", "1/3", "2/3", 0.3196], ["Fe", "2d", "1/3", "2/3", 0.8472], ["Mo", "1b", 0, 0, 0.5], ["O", "3e", 0.5, 0, 0], ["O", "6i", 0.1621, 0.8379, 0.6599]], "relaxed_in": "r²SCAN+U (U = 2.5 eV on Fe and 2.7 eV on Mo)", "starting_structure": "a calculated one from the Alexandria database"}, "ground_state": {"method": "r²SCAN+U", "program": "our DFT code", "energy_above_hull_meV_per_atom": 0, "magnetic_order": "antiferromagnetic"}, "run_times": {"this_property": ["Our DFT code, r²SCAN+U single point with density of states, 2 runs (15 atoms, 100 k-points, 1,152-point k-mesh for the density of states, spin-polarised): 51 to 73 s each on 16 vCPUs (AMD EPYC).", "Of these, the runs added for the analysis of the shells (methods run: r²SCAN+U) used 14 vCPU-minutes.", "Of these, the runs added for the analysis of the band edges (methods run: r²SCAN+U) used 19 vCPU-minutes.", "A calculation may also rest on runs that weren't added for it."]}}